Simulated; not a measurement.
{"formula": "Ba3PtS2", "space_group": "Immm", "property": "effective masses", "method": {"name": "r²SCAN+rVV10 without spin–orbit coupling or phonons, as the bare bands' conductivity masses, averaged over each edge's carriers at 300 K", "program": "The DFT code and BoltzTraP2 26.3.1", "known_error": "In our tests against HSE06 with spin–orbit coupling, r²SCAN's mean masses were 8% off for the electrons of 12 semiconductors and 13% off for the holes of nine, which were mostly too light."}, "notes": ["A carrier's mass is the harmonic mean over directions.", "The distance to the next band is the least at one k-point, among the states within 0.1 eV of the edge.", "Spin–orbit coupling on its heavy atoms can change the masses markedly.", "Coordinates of k are in the reciprocal axes of the conventional cell.", "The remaining notes are on the crystal's structure and ground state.", "The gap in r²SCAN+rVV10 is typically 20 to 30% too narrow, by our tests.", "With spin–orbit coupling a gap in r²SCAN+rVV10 is usually too narrow, so it needn't be nearer the real one than the gap without."], "values": {"electron_mass_mₑ": 0.8, "electron_masses_by_direction_mₑ": {"along a": 0.47, "along b": 0.83, "along c": 2.2}, "electron_density_of_states_mass_mₑ": 1.3, "effective_density_of_conduction_states_at_300_K_per_cm3": 3.8e+19, "conduction_bottom_at": "zone-boundary point k = (0.5, 0.5, 0)", "distance_to_the_next_conduction_band_eV": 0.44, "hole_mass_mₑ": 0.73, "hole_masses_by_direction_mₑ": {"along b": 0.26, "along a": 5.1, "along c": 11}, "hole_density_of_states_mass_mₑ": 3.1, "effective_density_of_valence_states_at_300_K_per_cm3": 1.4e+20, "valence_top_at": "zone-boundary point k = (0.5, 0.5, 0)", "distance_to_the_next_valence_band_eV": 0.15}, "structure": {"cell": {"a": 4.498, "b": 6.372, "c": 13.556}, "sites": [["Ba", "2a", 0, 0, 0], ["Ba", "4i", 0, 0, 0.3329], ["Pt", "2d", 0.5, 0, 0.5], ["S", "4j", 0.5, 0, 0.1674]], "relaxed_in": "r²SCAN+rVV10", "starting_structure": "a calculated one from the Alexandria database"}, "ground_state": {"method": "r²SCAN+rVV10", "program": "dft", "energy_above_hull_meV_per_atom": 61, "magnetic_order": "none"}, "run_times": {"this_property": ["r²SCAN+rVV10 single point with band energies (6 atoms, 48 k-points, bands at 50 k-points): 10 s on 4 vCPUs (AMD EPYC).", "r²SCAN+rVV10 single point with band energies, 5 runs (6 atoms, 48 k-points): from 10 s (bands at 256 k-points) to 14 s (bands at 320 k-points) on 16 vCPUs (AMD EPYC), summing to 58 s.", "BoltzTraP2, band interpolation and Boltzmann transport (6 atoms, 7 bands, 784 irreducible k-points): 34 s on 4 vCPUs (AMD EPYC).", "Together these used 18 vCPU-minutes."]}}